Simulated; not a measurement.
{"title": "CHF₃ breaking its C–F bond, on bare RuO₂(110)", "sort": "an etchant's dissociation", "process": "chemical etching, by neutral molecules or atoms in a vacuum, with no ions, light or solvent", "equation": "the surface + CHF₃(g) → CHF₂ (on 1 O and 1 Ru) + F (on 1 Ru)", "notation": "A star marks an atom that is bound to the rest of the solid, a dot a dangling bond, and (g) one molecule or atom in the gas.", "surface": "bare RuO₂(110).", "molecules": ["CHF₃, trifluoromethane"], "series": [{"series": "A molecule breaks one of its bonds on a bare surface (the surface: bare RuO₂(110))", "what_changes": "the etchant", "here": "CHF₃"}, {"series": "A molecule breaks one of its bonds on a bare surface (the etchant: CHF₃)", "what_changes": "the surface and its site", "here": "bare RuO₂(110)"}], "method": {"slab": "The slab was cut from the bulk crystal, with 3 trilayers. The lowest is held at the bulk's places. For this record DFT relaxed all but the 36 held atoms of the slab's 108 (Ru₃₆O₇₂), in a periodic cell of 11.25 by 11.25 Å at 112° (1.18 nm²) that is 25 Å high.", "dft": "Plane-wave PAW DFT, with a cutoff of 570 eV (around which the plane waves fade out), a 3×3 mesh of k-points centred on Γ, Gaussian smearing of 0.2 eV and a dipole correction. Each gas is one molecule in a box, at the same cutoff. Structures were converged on r²SCAN+rVV10's own forces, to 0.03 eV/Å unless a doubt says otherwise, by our optimiser, in which a learned potential only chooses the next point. Each energy is then a single point with a search for lower electronic states, magnetic ones included. That search keeps the metal's magnetic order.", "search": "Paths were searched with the potential PET-MAD (PET-MAD-S 1.6, learned from r²SCAN without spin), with D3(BJ) added. From 3 choices of reacting atoms it relaxed 112 poses with the bonds half made, tried to climb from 20 of them to saddles, and drove the bonds from 10 other starts, and found 16 paths, repeats included. The choices were of these sorts: with only F drawn to Ru; with F drawn to Ru and C to O; with F drawn to Ru and C to Ru. 5 of the lowest paths were then tried in DFT. The record gives one that runs downhill from the gas if there is one, and otherwise the lowest, preferring those without side reactions. Each saddle has a negative curvature in DFT, and was followed down on both sides. A lower path, or another reaction altogether, may exist. Any barrier between the gas and the path's start wasn't searched for in DFT. Beside those counts, a second search from 40 new starts, with another learned potential, offered DFT one further path. The path that is given came from it. The lowest product was sought from poses of the whole gas, and then by 386 relaxations in another learned potential, with the fragments set down at random sites or as in like cases' products. DFT relaxed 3 of the forms that those searches gave. The times that are listed leave out those searches' runs on the potentials.", "zero_point_terms": "They are harmonic, from the vibrations of 12 atoms at and around the reacting bonds, with all the others held."}, "known_errors": ["This sort of step hasn't been checked against measurements. Where 17 saddles from the same search were set against experiments, mostly for small molecules on silicon and metals, r²SCAN+rVV10's energy from the gas was off by 0.38 eV on average (70% of their mean size), and too low in 16. In a related check of 14 measured bonds of H, O, Cl and I atoms to metals, r²SCAN+rVV10 overbound by a mean 12% (28% in the four with a halogen), where RPBE erred by 5%.", "In a random 44 steps with a whole barrier, a harder search from another seed moved that by a mean 0.04 eV (3%), and lowered no highest saddle by over 0.05 eV, but in two it found only a barrier 0.3 or 0.5 eV (5 or 48%) higher. Of eight with a partial or stray path, it lowered one by 1.05 eV (75% of those barriers' mean). Of 11 with no barrier, it gave a saddle in one. ", "Energies are electronic ones, extrapolated to no smearing, with no zero-point, thermal or entropy terms and no spin–orbit coupling. They hold for this slab and coverage, and the slab's size wasn't varied for this case."], "reacting_bonds": {"mechanism_searched": "One C–F bond parts. The halves were drawn towards open atoms of the surface, but are free to end anywhere, or to part further.", "site_and_mechanism": "with only F drawn to Ru", "bonds_to_break": ["F111–C109"], "pairs_that_the_search_drew_together": ["Ru79–F111"]}, "outcome": "One saddle was found on the path. The lowest product found with no other bond of the gas parted is another form of CHF₂ (on 1 O and 1 Ru) + F (on 1 Ru).", "values": [{"quantity": "barrier", "definition": "The energy of the saddle less that of the path's start.", "eV": {"r²SCAN+rVV10": 1.65, "rev-vdW-DF2": 1.49, "RPBE": 1.66}, "agreement": "The slab's 2 methods with dispersion span 0.16 eV, or 10% of r²SCAN+rVV10's value.", "zero_point_term_to_add_eV": {"r²SCAN+rVV10": -0.09}}, {"quantity": "saddle's energy from the gas", "definition": "The energy of the saddle less that of the reactants apart. It's negative where the saddle lies below the gas's level.", "eV": {"r²SCAN+rVV10": 0.84, "rev-vdW-DF2": 0.9, "RPBE": 1.84}, "zero_point_term_to_add_eV": {"r²SCAN+rVV10": -0.05}}, {"quantity": "reverse barrier", "definition": "The energy of the saddle less that of the path's end.", "eV": {"r²SCAN+rVV10": 2.93, "rev-vdW-DF2": 2.66, "RPBE": 2.64}, "agreement": "The slab's 2 methods with dispersion span 0.27 eV, or 9% of r²SCAN+rVV10's value.", "zero_point_term_to_add_eV": {"r²SCAN+rVV10": -0.09}}, {"quantity": "largest rise", "definition": "Each method's own largest rise from one state to a later one, between the reactants and the products, among the states that it calculated. In r²SCAN+rVV10 it's from the path's start to the saddle.", "eV": {"r²SCAN+rVV10": 1.65, "rev-vdW-DF2": 1.49, "RPBE": 1.84}, "agreement": "The slab's 2 methods with dispersion span 0.16 eV, or 10% of r²SCAN+rVV10's value.", "zero_point_term_to_add_eV": {"r²SCAN+rVV10": -0.09}}, {"quantity": "adsorption energy", "definition": "The energy of the path's start less that of the reactants apart. It's negative where the gas binds, before it reacts. Only places near the reacting sites were searched.", "eV": {"r²SCAN+rVV10": -0.8, "rev-vdW-DF2": -0.59, "RPBE": 0.18}, "zero_point_term_to_add_eV": {"r²SCAN+rVV10": 0.04}}, {"quantity": "reaction energy", "definition": "The energy of the path's end less that of the reactants apart. It's negative where the step releases energy. The product is the minimum in which this path ends, and may not be the lowest.", "eV": {"r²SCAN+rVV10": -2.09, "rev-vdW-DF2": -1.76, "RPBE": -0.8}, "zero_point_term_to_add_eV": {"r²SCAN+rVV10": 0.04}}, {"quantity": "reaction energy to the lowest product found", "definition": "The energy of the same bond's splitting, to the lowest product of a separate search over sites and conformers, which a learned potential proposed and DFT relaxed. No path to that product was calculated. This case's series take this value. In it C109 is bonded to H110, O103, F113 and F112; F111 is bonded to Ru79.", "eV": {"r²SCAN+rVV10": -2.13, "rev-vdW-DF2": -1.77, "RPBE": -0.84}}], "rate_constants": {"about": "log₁₀ of rates in s⁻¹ over one saddle at one site, by harmonic transition-state theory. Each takes its method's energies, and r²SCAN+rVV10's quantum vibrations of the atoms that the zero-point terms cover, with those under 50 cm⁻¹ raised to that. The spread is that of the methods with dispersion. It isn't the whole error, since tunnelling, other paths, anharmonic motion and the other atoms' entropy are left out. None is given where a barrier is too low for the theory, or from a molecule that the method binds by under 3kT. They haven't been checked against measurements, and aren't rates of growth or etching.", "tables": [{"of": "From the gas over the saddle. It's for a free site and an ideal gas at 1 Torr, and holds while adsorbed molecules mostly desorb again. None is given where they would mostly fill the site.", "rates": [{"celsius": 25, "log10_per_second": {"r²SCAN+rVV10": null, "rev-vdW-DF2": -13.9, "RPBE": -29.8}}, {"celsius": 250, "log10_per_second": {"r²SCAN+rVV10": -6.8, "rev-vdW-DF2": -7.3, "RPBE": -16.4}, "spread_in_decades": 0.5}, {"celsius": 600, "log10_per_second": {"r²SCAN+rVV10": -3.2, "rev-vdW-DF2": -3.6, "RPBE": -9.0}, "spread_in_decades": 0.4}]}, {"of": "From the path's start over the saddle. The molecule can desorb instead, so this doesn't rank gases by how readily they react.", "rates": [{"celsius": 25, "log10_per_second": {"r²SCAN+rVV10": -14.1, "rev-vdW-DF2": -11.4, "RPBE": null}, "spread_in_decades": 2.7}, {"celsius": 250, "log10_per_second": {"r²SCAN+rVV10": -2.5, "rev-vdW-DF2": -1.0, "RPBE": null}, "spread_in_decades": 1.5}, {"celsius": 600, "log10_per_second": {"r²SCAN+rVV10": 3.7, "rev-vdW-DF2": 4.6, "RPBE": null}, "spread_in_decades": 0.9}]}, {"of": "Backwards from the path's end over the saddle.", "rates": [{"celsius": 25, "log10_per_second": {"r²SCAN+rVV10": -35.2, "rev-vdW-DF2": -30.7, "RPBE": -30.3}, "spread_in_decades": 4.5}, {"celsius": 250, "log10_per_second": {"r²SCAN+rVV10": -14.3, "rev-vdW-DF2": -11.7, "RPBE": -11.5}, "spread_in_decades": 2.6}, {"celsius": 600, "log10_per_second": {"r²SCAN+rVV10": -3.1, "rev-vdW-DF2": -1.6, "RPBE": -1.5}, "spread_in_decades": 1.5}]}]}, "notes": ["rev-vdW-DF2's values are less sure, since the program warned of the saddle (changed order).", "In rev-vdW-DF2 the atoms' moments differ much from r²SCAN+rVV10's in the surface before the step, the path's start, the saddle and the path's end.", "In RPBE the atoms' moments differ much from r²SCAN+rVV10's in the surface before the step, the path's start, the saddle and the path's end."], "states": {"about": "All of these are r²SCAN+rVV10's, unless a key names another method. An atom's number is its place in the cell, and a bonded neighbour is any atom within about 1.3 times the sum of the covalent radii, which at a saddle can be a mere contact. Energies count from the surface before the step, with any arriving gas far away. An imaginary wavenumber is from DFT's curvature along a direction that the optimiser's model gave, so its size is a lower limit. Stiff vibrations are the harmonic ones above 1300 cm⁻¹, of the atoms around the reacting bonds alone. Atoms' moments are Hirshfeld's. Where a molecule has no bound empty level, its LUMO is a state of its box. A d band's centre is taken from 10 eV below the Fermi level to 5 eV above. The dipole is the whole cell's, and is positive where its positive end is on top.", "in_order": [{"state": "the surface before the step", "is": "a minimum", "bonded_neighbours_Å": {"Ru79": "O67 1.85, O101 1.97, O93 1.97, O100 1.97, O91 1.97"}, "bader_charges_e": {"Ru79": 1.74}, "moments_muB": {"cell": 10.12, "Ru79": -0.88}, "work_function_eV": 5.67, "d_band_centres_from_the_fermi_level_eV": {"Ru79": -1.42}, "cell's_moment_by_method_muB": {"r²SCAN+rVV10": 10.1, "rev-vdW-DF2": 6.4, "RPBE": 7.6}, "dipole_e_Å": 0.07}, {"state": "the arriving gas", "is": "a molecule of CHF₃", "lengths_Å": {"F111–C109": 1.34}, "stiff_vibrations_per_cm": [1378, 1383, 3103], "bonded_neighbours_Å": {"C109": "H110 1.09, F112 1.34, F111 1.34, F113 1.34", "F111": "C109 1.34"}, "bader_charges_e": {"C109": 1.93, "F111": -0.67}, "homo_lumo_gap_eV": {"r²SCAN+rVV10": 9.86}}, {"state": "the path's start", "is": "a minimum", "energy_eV": -0.8, "lengths_Å": {"F111–C109": 1.37, "Ru79–F111": 2.43}, "stiff_vibrations_per_cm": [1323, 1388, 3162], "bonded_neighbours_Å": {"Ru79": "O67 1.86, O101 1.97, O91 1.97, O100 1.98, O93 1.98", "C109": "H110 1.09, F112 1.31, F113 1.37, F111 1.37", "F111": "C109 1.37"}, "bader_charges_e": {"Ru79": 1.76, "C109": 1.84, "F111": -0.67, "sum over the atoms from the gas": 0.02}, "moments_muB": {"cell": 10.13, "Ru79": -0.83, "C109": 0.0, "F111": 0.0}, "work_function_eV": 5.43, "dipole_e_Å": 0.23}, {"state": "the saddle", "is": "a saddle", "energy_eV": 0.84, "lengths_Å": {"F111–C109": 2.25, "Ru79–F111": 1.99}, "imaginary_wavenumber_per_cm": 311, "stiff_vibrations_per_cm": [1306, 1427, 3055], "bonded_neighbours_Å": {"Ru79": "O67 1.91, O101 1.98, O91 1.98, O93 1.98, O100 1.99, F111 1.99", "C109": "H110 1.09, F112 1.26, F113 1.28", "F111": "Ru79 1.99"}, "bader_charges_e": {"Ru79": 1.91, "C109": 1.62, "F111": -0.65, "sum over the atoms from the gas": 0.01}, "moments_muB": {"cell": 9.51, "Ru79": -1.05, "C109": -0.02, "F111": -0.05}, "work_function_eV": 5.22, "dipole_e_Å": 0.37}, {"state": "the path's end", "is": "a minimum", "energy_eV": -2.09, "lengths_Å": {"F111–C109": 3.6, "Ru79–F111": 1.88}, "stiff_vibrations_per_cm": [1387, 3109], "bonded_neighbours_Å": {"Ru79": "F111 1.88, O67 1.94, O91 1.97, O100 1.98, O101 1.98, O93 1.99", "C109": "H110 1.09, O104 1.32, F112 1.33, F113 1.50", "F111": "Ru79 1.88"}, "bader_charges_e": {"Ru79": 1.98, "C109": 1.75, "F111": -0.59, "sum over the atoms from the gas": 0.01}, "moments_muB": {"cell": 9.08, "Ru79": -1.16, "C109": 0.0, "F111": -0.13}, "work_function_eV": 5.9, "dipole_e_Å": -0.07, "other_bonds_since_the_reactants": "Ru80–F113 and O104–C109 formed"}]}, "structures": {"about": "Positions in Å of the reacting groups and the atoms that hold them, with the vacuum along +z. The minima and saddles are r²SCAN+rVV10's. The slab is periodic in its plane, so two bonded atoms may be printed a cell apart.", "the path's start": "O67 7.87 6.10 11.57; Ru79 7.89 6.09 13.43; Ru80 10.45 4.36 13.43; O91 9.85 6.23 13.54; O93 7.27 7.97 13.61; O100 5.92 5.97 13.61; O101 8.49 4.22 13.54; O104 12.21 6.96 14.77; C109 9.50 5.77 16.36; H110 10.10 6.65 16.09; F111 8.24 5.87 15.82; F112 9.37 5.61 17.65; F113 10.07 4.64 15.85", "the saddle": "O67 7.87 6.09 11.62; Ru79 7.91 6.11 13.53; Ru80 10.47 4.37 13.38; O91 9.88 6.25 13.47; O93 7.27 7.99 13.59; O100 5.93 5.98 13.63; O101 8.52 4.23 13.58; O104 12.14 6.92 14.85; C109 10.23 6.22 16.21; H110 9.96 7.04 15.55; F111 8.09 6.12 15.51; F112 10.30 6.41 17.46; F113 10.41 4.99 15.90", "the path's end": "O67 7.87 6.10 11.61; Ru79 7.91 6.13 13.55; Ru80 10.50 4.41 13.43; O91 9.87 6.29 13.45; O93 7.27 8.02 13.56; O100 5.94 5.99 13.61; O101 8.54 4.26 13.61; O104 12.10 6.83 14.93; C109 11.55 6.22 15.96; H110 10.73 6.76 16.44; F111 8.00 6.20 15.42; F112 12.47 5.79 16.83; F113 10.89 4.93 15.56"}, "notes_on_the_results": {"doubts": ["This slab's lowest state is magnetic in r²SCAN+rVV10, and more weakly so in RPBE, which wasn't checked against a measurement."]}, "run_times": ["search for the step's paths with the learned potential PET-MAD and D3(BJ) (113 atoms): 2,842 s on 16 vCPUs (AMD EPYC).", "starts for a second search with the learned potential PET-MAD and D3(BJ) (113 atoms): 302 s on 8 vCPUs (AMD EPYC).", "searches for saddles and their ends with a learned potential, and not DFT (113 atoms): 144 s on one shared H100.", "single points on a second search's paths with the learned potential PET-MAD and D3(BJ) (113 atoms): 59 s on 4 vCPUs (AMD EPYC).", "r²SCAN+rVV10 relaxation, with the learned potential PET-MAD choosing the steps, 6 runs (108 to 113 atoms): 626 to 1,251 s each on 32 vCPUs (AMD EPYC, AMD EPYC 9755, Intel Xeon, Intel Xeon 6975P-C).", "r²SCAN+rVV10 single point, with a search for lower electronic states, 9 runs (108 to 113 atoms): 362 to 1,265 s each on 32 vCPUs (AMD EPYC, AMD EPYC 9755, Intel Xeon, Intel Xeon 6975P-C).", "r²SCAN+rVV10 relaxation of a molecule in the DFT code, with the learned potential PET-MAD choosing the steps (5 atoms): 20 s on 8 vCPUs (AMD EPYC).", "r²SCAN+rVV10 single point of a molecule in the DFT code, with a search for lower electronic states (5 atoms): 22 s on 8 vCPUs (AMD EPYC).", "r²SCAN+rVV10 search for saddles and their ends in the DFT code, with the learned potential PET-MAD choosing the steps (113 atoms): 6,756 s on 32 vCPUs (AMD EPYC).", "rev-vdW-DF2 single point, with a search for lower electronic states, 2 runs (108 to 113 atoms): 358 to 525 s each on 32 vCPUs (AMD EPYC, AMD EPYC 9755).", "RPBE single point, with a search for lower electronic states, 2 runs (108 to 113 atoms): 225 to 470 s each on 32 vCPUs (AMD EPYC, AMD EPYC 9755).", "rev-vdW-DF2 single point of a molecule in the DFT code, with a search for lower electronic states (5 atoms): 11 s on 8 vCPUs (AMD EPYC).", "RPBE single point of a molecule in the DFT code, with a search for lower electronic states (5 atoms): 7 s on 8 vCPUs (AMD EPYC).", "rev-vdW-DF2 single points on 3 structures in the DFT code, with a search for lower electronic states (113 atoms): 2,644 s on 32 vCPUs (AMD EPYC).", "RPBE single points on 3 structures in the DFT code, with a search for lower electronic states (113 atoms): 968 s on 32 vCPUs (Intel Xeon).", "r²SCAN+rVV10 force constants by finite differences in the DFT code, 4 runs (108 to 113 atoms): 4,369 to 7,799 s each on 32 vCPUs (AMD EPYC 9755, Intel Xeon 6975P-C, Intel Xeon Platinum 8488C).", "r²SCAN+rVV10 force constants by finite differences in the DFT code (5 atoms): 59 s on 8 vCPUs (AMD EPYC)."]}